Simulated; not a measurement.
{"step": "Si3H8* → SiH3SiH2SiH2* + H*", "covered_by": "Si*, 21 in the cell, or 13.7 a nm²", "face": "NbSi₂(10-12)", "about": "Part of a network of reactions for the thermal atomic layer deposition of NbSi2 on itself. The slab was cut from the crystal at rev-vdW-DF2's lattice (a = 4.810, c = 6.607 Å), and is 7.6 Å thick, with its lowest 52% of atoms held and Si outermost. In rev-vdW-DF2 it had the lowest surface energy, by only 1 to 3%, of 24 endings of 6 low-index faces that aren't polar, each in its smallest cell, at chemical potentials midway between those of the film's equilibria with its two neighbouring solids. In rev-vdW-DF2's tests of this slab with Cl, CO and an adatom, a finer k-mesh than the energies' moved an energy of adsorption by up to 0.006 eV (0.5%), a wider cell (where the site was the same) by 0.01 eV (1.0%), and more held layers by 0.03 eV (2.5%), where the percentages are of those energies' mean size.", "method": "Plane-wave PAW DFT in our DFT code. rev-vdW-DF2 made the structures and vibrations, from starts that learned potentials proposed, and r²SCAN+rVV10, optB88-vdW and RPBE are single points on those structures. optB88-vdW is close kin to rev-vdW-DF2, so their agreement shows little. RPBE has no dispersion, so it binds large fragments too weakly, to the slab and to each other. A star marks what is adsorbed. Energies are electronic, with no zero-point energy unless they say so. PET-MAD ran with D3 dispersion. The slab is Nb27Si60, with its lowest 45 atoms held, in a cell of 1.53 nm² by 27.5 Å, with a dipole correction. Its k-mesh is 2×2 shifted for structures and 3×3 shifted for energies, which are extrapolated from a Gaussian smearing of 0.2 eV. Each energy had a search for lower electronic states. rev-vdW-DF2's also tested for a magnet, and the other methods have spin only where it found one. In a bond or a structure the slab's atoms are marked (s) and the layer's (l), and z is from the slab's highest atom under the layer alone. Atoms count as bonded within 1.22 times the sum of their covalent radii plus 0.1 Å, and hollows of different stacking aren't told apart. Wavenumbers are with the slab held still, so by the reduced mass the stretch of a bond to one of its atoms is too low, by up to about half where that atom is much the lighter. The layer is held still too, so the stretch of a heavy atom's bond to one of its light atoms can be several times too low. The layer serves as the surface. Its atoms stay near their places in the lowest arrangement found in which all touch the slab, and none of the slab's moves by over about 1.8 Å. Each energy is taken against that layer alone. Whatever the equation names is added to the whole layer. Whether such a layer would form, or last at a process's temperature, isn't tested here. Each reactant and product is at its lowest found, in a cell of its own with the whole layer. But Si3H8* was sought by landing the free molecule, so a lower form may lie behind a barrier. A path may pass through such a form, and the values still count from the given one.", "the_layer_alone_in_rev-vdW-DF2": {"copies_by_their_bonds": {"Si to 1 Nb and 1 Si": 9, "Si to 1 Si": 4, "Si to 2 Nb and 2 Si": 2, "Si to 1 Nb and 3 Si": 2, "Si to 1 Nb and 2 Si": 2, "Si to 2 Nb and 1 Si": 1, "Si to 2 Si": 1}, "contacts_of_bonding_length_between_copies": {"Si–Si": 29}}, "search": "The learned potential PET-MAD began 18 scans and 40 guesses with the bonds half made, and refined the lowest. DFT tried 2 of its lowest paths, and a lower one may exist. Moves between sites are taken to be faster than the step.", "known_errors": ["Against 15 barriers of small molecules on Ru, Rh, Ir and NiAl, derived from measurements (three are those of functionals that match molecular beams, one of them RPBE), the mean absolute error was 0.41 eV (46% of the mean size) in rev-vdW-DF2, 0.50 (55%) in r²SCAN+rVV10, 0.35 (39%) in optB88-vdW and 0.16 (18%) in RPBE. On average rev-vdW-DF2 put the 7 from the gas 0.56 eV (77%) too low, the 5 splittings on the surface 0.29 eV (31%) too low and the 3 recombinations 0.28 eV (22%) too high. In rev-vdW-DF2, 29 differences between them of over 0.2 eV (0.87 on average) were 58% off, and 86% had the right sign. So rev-vdW-DF2 missed our pass mark (0.2 eV and 25%, with differences under 50% off and 85% right in sign). RPBE met it. Trends between faces are barely tested. No measured case had a halogen, a precursor or a large ligand, or was on Mo or a silicide.", "That check is of clean faces. Among spectators only two values were checked, water's binding among O on Ru and CO's barrier to burning among O on Rh (with 0.44 of a layer, against the measured 0.5), and the mean absolute error was 0.18 eV (20% of the mean size) in rev-vdW-DF2, 0.33 (37%) in r²SCAN+rVV10, 0.18 (21%) in optB88-vdW and 0.27 (30%) in RPBE. These are too few for a pass.", "A lower arrangement may exist. A fragment that is no step's reactant has seldom had such a start.", "Of 161 random states and tops on covered faces, a search twice as long from another seed found one lower by over 0.1 eV for 29 (18%), by 1.12 eV at most, and only a higher one for 25. It found one for 1 of the 2 that had none.", "In 14 random cases with no spin in the narrower cells, VASP's r²SCAN+rVV10 gave the saddles' heights over their two ends within 0.008 eV of this program's on average (1.0% of their mean size), and 0.04 eV at worst."], "outcome": "The top is a saddle that was converged on DFT's forces, with a negative curvature along its mode. DFT relaxations from its two sides gave the structures before and after it. Those could stop at 0.05 eV/Å, so either may be a shelf and no true minimum.", "top_above_the_reactants_eV": {"covered": {"rev-vdW-DF2": 0.7, "r²SCAN+rVV10": 0.58, "optB88-vdW": 0.76, "RPBE": 0.78, "range": "0.20 eV, 28% of their mean size (0.18 eV without RPBE)"}, "clean": {"rev-vdW-DF2": 0.03, "r²SCAN+rVV10": 0.04, "optB88-vdW": 0.05, "RPBE": 0.04}}, "top_above_the_free_molecule_eV": {"covered": {"rev-vdW-DF2": 0.1, "r²SCAN+rVV10": 0.03, "optB88-vdW": 0.05, "RPBE": 1.13, "range": "1.10 eV, 336% of their mean size (0.07 eV without RPBE)", "signs": "too near zero to tell"}, "clean": {"rev-vdW-DF2": -1.5, "r²SCAN+rVV10": -1.55, "optB88-vdW": -1.07, "RPBE": -0.12}}, "top_above_the_products_eV": {"covered": {"rev-vdW-DF2": 1.59, "r²SCAN+rVV10": 1.69, "optB88-vdW": 1.73, "RPBE": 1.7, "range": "0.14 eV, 8% of their mean size (0.14 eV without RPBE)"}, "clean": {"rev-vdW-DF2": 0.81, "r²SCAN+rVV10": 0.93, "optB88-vdW": 0.96, "RPBE": 0.83}}, "reaction_energy_eV": {"covered": {"rev-vdW-DF2": -0.89, "r²SCAN+rVV10": -1.12, "optB88-vdW": -0.97, "RPBE": -0.92, "range": "0.23 eV, 24% of their mean size (0.23 eV without RPBE)", "signs": "agree"}, "clean": {"rev-vdW-DF2": -0.78, "r²SCAN+rVV10": -0.89, "optB88-vdW": -0.91, "RPBE": -0.79}}, "rise_of_the_top_from_the_clean_face_eV": {"rev-vdW-DF2": 1.6, "r²SCAN+rVV10": 1.58, "optB88-vdW": 1.12, "RPBE": 1.25, "range": "0.48 eV, 35% of their mean size (0.48 eV without RPBE)", "signs": "agree"}, "rates": {"about": "By transition-state theory, at kT/h over the highest in free energy of the top and the two sides, with no tunnelling, diffusion or count of equivalent paths. Where two fragments meet, a constant is per site, and is to be multiplied by both coverages. The adsorbate's atoms vibrate harmonically on a rigid slab, with imaginary modes and those under 50 cm⁻¹ raised to that, which understates the entropy of what is loosely bound. They leave out the layer's own vibrations and the entropy of its arrangements.", "°C": [200, 300, 400], "forward": {"rev-vdW-DF2_zero_point_change_to_the_top_eV": -0.07, "rev-vdW-DF2_prefactor_over_the_top_at_300_°C_per_s": "4.1e+11", "log10_rate_constant_per_s": {"rev-vdW-DF2": [4.9, 6.1, 6.9], "r²SCAN+rVV10": [6.2, 7.1, 7.8], "optB88-vdW": [4.2, 5.5, 6.4], "RPBE": [4.0, 5.3, 6.3], "range": [2.2, 1.8, 1.5], "range_without_RPBE": [2.0, 1.6, 1.4]}}, "backward": {"rev-vdW-DF2_zero_point_change_to_the_top_eV": -0.06, "rev-vdW-DF2_prefactor_over_the_top_at_300_°C_per_s": "4.6e+12", "log10_rate_constant_per_s": {"rev-vdW-DF2": [-3.6, -0.7, 1.3], "r²SCAN+rVV10": [-4.7, -1.7, 0.5], "optB88-vdW": [-5.1, -2.0, 0.2], "RPBE": [-4.8, -1.7, 0.5], "range": [1.5, 1.3, 1.1], "range_without_RPBE": [1.5, 1.3, 1.1]}}, "from_the_gas": {"about": "Of an ideal gas that is trapped at every collision, and then either leaves or takes this step, on 15 sites a nm².", "collisions_per_site_and_s_at_10_Pa": [8400.0, 7600.0, 7000.0], "log10_chance_per_collision": {"rev-vdW-DF2": [-5.6, -5.3, -5.1], "r²SCAN+rVV10": [-4.8, -4.7, -4.6], "optB88-vdW": [-5.0, -4.9, -4.7], "RPBE": [-16.6, -14.4, -12.9], "range": [11.8, 9.7, 8.3], "range_without_RPBE": [0.8, 0.6, 0.5]}}}, "in_rev-vdW-DF2": {"apart": {"Si3H8*": "no bond to the slab", "H*": "H to 1 Si", "SiH3SiH2SiH2*": "Si to 1 Si"}, "along_the_path": {"before": {"eV_against_the_top_on_the_structures_mesh": -0.64, "parting_Si8–H9_Å": 1.5, "bonded": "no bond to the slab"}, "top": {"eV_against_the_top_on_the_structures_mesh": 0.0, "parting_Si8–H9_Å": 1.79, "bonded": "Si to 1 Si; H to 1 Si"}, "after": {"eV_against_the_top_on_the_structures_mesh": -0.64, "parting_Si8–H9_Å": 2.71, "bonded": "Si to 1 Si; H to 1 Si"}}, "at_the_top": {"bonds_to_the_slab_Å": {"Si8–Si(l)": [2.61], "H9–Si(l)": [1.64]}, "own_bonds_Å": {"Si1–H2": 1.49, "Si1–H3": 1.5, "Si1–H4": 1.5, "Si1–Si5": 2.35, "Si5–H6": 1.5, "Si5–H7": 1.5, "Si5–Si8": 2.38, "Si8–H9": 1.79, "Si8–H10": 1.52, "Si8–H11": 1.5}, "bader_charge_e": -0.35, "bader_charges_e": {"Si1": 1.95, "Si5": 1.23, "Si8": 1.53}, "work_function_eV": {"the_layer_alone": 4.68, "with_it": 4.59}, "wavenumbers_cm-1": "187i 42 45 65 82 97 113 152 262 326 366 428 443 462 556 585 633 662 680 813 834 864 865 909 913 1350 1994 2082 2111 2121 2133 2144 2158", "structure_Å": "Si1 0.00 0.00 5.43; H2 0.42 -0.49 6.78; H3 -0.90 -1.01 4.80; H4 -0.76 1.28 5.59; Si5 1.84 0.31 4.00; H6 2.74 1.43 4.42; H7 1.26 0.69 2.67; Si8 3.05 -1.72 3.73; H9 3.45 -3.14 2.72; H10 1.95 -2.69 4.13; H11 4.14 -1.84 4.75; Si(l) 4.36 -0.73 1.72; Si(l) 3.52 -4.29 1.55"}}, "notes": ["Si3H8* is bound differently on the clean face (Si to 2 Nb and 1 Si (×2); H to 1 Nb (×4); Si to 1 Si), so the two faces' values are of unlike states.", "Si3H8* is taken as it lands from the gas, with no full bond from its Si to the slab. A form with one may be much lower, and may be the one in which it lands on another face.", "In RPBE the reactant lies above the free molecule at this structure, so barriers and rates from that state mean little there."], "doubts": ["Some of these results are doubtful; see the notes after them."], "notes_on_the_results": {"doubts": ["In rev-vdW-DF2 2 of 5 starts of Si3H8* on the clean face didn't stay as they were. The lowest of those became SiH3SiH2* + SiH2* + H*, 0.49 eV below the given state, which may be short-lived.", "On PET-MAD 33 of 112 starts of Si3H8* on the clean face broke up, so it may split as it lands. Its state is only the lowest that stayed whole.", "In rev-vdW-DF2 2 of 6 starts of SiH3SiH2SiH2* on the clean face didn't stay as they were. The lowest of those became SiH2SiH2* + SiH3*, 0.62 eV below the given state, which may be short-lived."]}, "run_times": ["a search for a fragment's layers with the learned potential PET-MAD (120 atoms): 4,608 s on 16 vCPUs (AMD EPYC).", "anneals by molecular dynamics, and relaxations with a learned potential, and not DFT (108 atoms): 109 s on one shared H100.", "relaxations with a learned potential, and not DFT (108 atoms): 1 s on one shared H100.", "rev-vdW-DF2 relaxation of a slab in our DFT code, 5 runs (108 atoms): 69 to 102 s each on 16 vCPUs (AMD EPYC).", "rev-vdW-DF2 single point on a slab in our DFT code, with a search for lower electronic states, 4 runs (108 to 119 atoms): 25 to 751 s each on 16 vCPUs (AMD EPYC, Intel Xeon).", "a search for a fragment's poses with the learned potential PET-MAD (119 atoms): 1,055 s on 16 vCPUs (Intel Xeon).", "a search for a step's saddles with the learned potential PET-MAD (119 atoms): 1,719 s on 16 vCPUs (AMD EPYC).", "rev-vdW-DF2 search for a saddle and its ends in our DFT code, with the learned potential PET-MAD choosing the steps (119 atoms): 1,277 s on 16 vCPUs (Intel Xeon).", "r²SCAN+rVV10 single point on a slab in our DFT code, with a search for lower electronic states, 2 runs (108 to 119 atoms): 201 to 526 s each on 16 vCPUs (Intel Xeon).", "optB88-vdW single point on a slab in our DFT code, with a search for lower electronic states, 2 runs (108 to 119 atoms): 137 to 140 s each on 16 vCPUs (Intel Xeon).", "RPBE single point on a slab in our DFT code, with a search for lower electronic states, 2 runs (108 to 119 atoms): 36 to 109 s each on 16 vCPUs (AMD EPYC, Intel Xeon).", "rev-vdW-DF2 force constants of an adsorbate by finite differences in our DFT code, 2 runs (119 atoms): 725 to 910 s each on 16 vCPUs (Intel Xeon)."]}